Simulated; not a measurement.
{"property": "hyperfine couplings of a paramagnetic defect, as ESR and ENDOR would see them", "host": "monoclinic HfO₂", "formula": "HfO2", "defect": "an interstitial Mo", "symbol": "Mo_i", "charge": -1, "spin_S": "1/2", "method": "Every coupling is calculated by DFT, and not measured, in the plane-wave PAW program VASP 6.6.1 (a patched build), with the tensors as in Szász, Hornos, Marsman and Gali (Phys. Rev. B 88, 075202). Each is under its method's name: the screened hybrid HSE06; DD-PBE0, an unscreened hybrid with a share of 1/ε∞ = 0.22 of exact exchange (with ε∞ from r²SCAN in our DFT code); the meta-GGA r²SCAN; or the GGA PBEsol. With less exact exchange a trapped carrier tends to spread further. The cell has 144 sites, on r²SCAN's lattice from our DFT code, with the Γ point alone, a cutoff of 400 eV and the PAW files Hf_sv, Mo_sv_GW and O. The starting structure and the spin came from an earlier search over sites, shapes and spins, in r²SCAN and HSE06 in our DFT code. HSE06 relaxed it at that spin, aiming at forces under 0.05 eV/Å. Each method was then made self-consistent at that one structure and spin, from HSE06's orbitals. The contact term includes VASP's perturbative term for the core's polarisation at Mo and O, which VASP finds with a GGA's potential in every method. It leaves out the frozen core's polarisation at Hf. No quadrupole coupling is given for Hf, as the field gradient there depends too much on the PAW file or on spin–orbit coupling. The calculation is scalar-relativistic, with no spin–orbit coupling, and so has no g shift and no orbital term. It has no vibrations either. Nuclear spins, moments and abundances are from EasySpin's table, after Stone (IAEA INDC(NDS)-0658 and 0650).", "lab_check": "For transition-metal guests' own nuclei, the method missed its check against 28 measured couplings: HSE06's median error in a coupling's size was 39%, with 8 within 30%. DD-PBE0's was 39%, r²SCAN's 51% and PBEsol's 48%. Even the 16 d³ and d⁵ ions of V to Fe, which have little orbital moment, were all too small in size in HSE06, by 30 to 57%. The 5 d⁷ and d⁸ ions of Co, Ni and Cu, whose orbital term is left out, were all too large, by 15 to 216%. For nuclei other than transition-metal guests' own, the method passed its check against 73 measured couplings of 45 centres: HSE06's median error in a coupling's size was 7%, with 65 within 30%. DD-PBE0's was 7%, r²SCAN's 10% and PBEsol's 19%. HSE06's median error in 16 measured quadrupole couplings' sizes was 8%, and 58 of 71 centres had the point group of their source's model. Signs weren't checked, and many of the measured values were read from abstracts or from others' tables. Another 8 measured centres have no finished calculation.", "known_error": "In tests in HSE06 on a few centres, the largest coupling of the atom with the most spin changed by up to 7% in a cell twice as large (5 centres, in SiC, AlN, Si₃N₄ and HfO₂), by up to 3% with a higher cutoff and finer grids (9 centres), and by under 1% when relaxed further (10). In the first two of those tests, weaker couplings changed by up to 11% and 6%. All of those were at the Γ point. For five more centres in smaller cells of InGaZnO₄, In₂O₃ and ZnO, three of them at a mean-value point, the higher cutoff and finer grids changed none by over 4%. In narrower gaps the spin reaches further, and the errors are larger: for Se⁺ in Si, in PBEsol, 512 sites on a mesh changed the nearest Si's coupling by about 20%, and a weaker one by over a factor of two. Each PAW file was tested on a few small radicals or free ions, against all-electron X2C in PySCF in the same functional, with the coupling's operator by our own code. Each isotope below has VASP's error in a for the worst test with s-like spin, and for the worst with pure p or d spin, whose a comes from polarisation alone, where there was such a test. Those errors are percentages of the all-electron HSE06 value, and a positive one lies on the side away from zero. With p or d spin, much of r²SCAN's and PBEsol's difference from HSE06 in a is this error in the core's treatment, so b and the atoms' spins compare the functionals more fairly. The field gradients weren't tested in that way. Quadrupole couplings of B, Zn, Ga, Ge and In may be somewhat off. Searching 47 defects again, with three times the random moves, found a state that was over 0.1 eV lower at 5 of their 154 stable charges (3%), all in oxides.", "definitions": "Couplings are for H = S·A·I, with the state's whole spin S, and include the sign of the isotope's magnetic moment. The isotropic part a is the contact term. The axial part b is half of the dipolar principal value of largest size, so an axial tensor has a + 2b along its axis and a − b across it. At g = 2, 28.0 MHz splits a line by 1 mT. Vzz is the electric field gradient's principal value of largest size, and η is |Vxx − Vyy|/|Vzz|. In the methods other than HSE06, b and Vzz are from the principal values whose axes lie nearest to HSE06's. An atom's spin is the net spin, in electrons, of all the space that is nearer to it than to any other atom, so a vacancy's is shared among its neighbours. The parts by angular momentum are those within its PAW sphere, which misses much of a diffuse orbital and can take in some of a neighbour's. Places are in Å from the defect's middle. They and the axes are in the Cartesian frame of the primitive cell below. A small v is a vacancy.", "notes": ["Spin lies in the d shell of Mo. Except in high-spin d⁵ and octahedral d³, the missing orbital term can change its couplings by up to a factor of three, or even their sign."], "structure_in_HSE06": {"in_words": "One Mo lies between the sites, with 5 O at 2.12 to 2.36 Å and 3 Hf at 2.53 to 2.82 Å.", "atoms_as_element_x_y_z_spin": ["Mo 0.00 0.00 0.00 0.91", "O -0.91 1.71 0.86 0.03", "O -0.35 -1.21 1.72 0.04", "O -0.14 0.70 -2.02 0.04", "O 0.28 -1.93 -1.01 0.01", "O 2.11 1.01 -0.32 0.03", "Hf 1.62 -0.48 -1.88 -0.04", "Hf -2.11 -0.09 1.39 -0.02", "Hf -1.52 2.08 -1.15 -0.01", "Hf 1.03 -2.57 0.86 -0.03", "Hf 0.96 2.61 0.93 0.00"]}, "spin_on_all_atoms_by_element": {"HSE06": {"Hf": -0.08, "Mo": 0.91, "O": 0.17}, "DD-PBE0": {"Hf": -0.07, "Mo": 0.89, "O": 0.18}, "r²SCAN": {"Hf": -0.05, "Mo": 0.86, "O": 0.19}, "PBEsol": {"Hf": 0.01, "Mo": 0.76, "O": 0.23}}, "isotopes": {"⁹⁵Mo": {"I": "5/2", "γ/2π_MHz/T": -2.788, "Q_barn": -0.022, "natural_abundance_percent": 15.92, "tests_on_radicals": {"with pure d spin": {"all_electron_a_in_HSE06_MHz": 182, "VASP's_error_percent": {"HSE06": -7, "r²SCAN": -14, "PBEsol": -7}}}}, "¹⁷O": {"I": "5/2", "γ/2π_MHz/T": -5.774, "Q_barn": -0.0256, "natural_abundance_percent": 0.038, "tests_on_radicals": {"with s-like spin": {"all_electron_a_in_HSE06_MHz": -275, "VASP's_error_percent": {"HSE06": 3, "r²SCAN": 15, "PBEsol": 6}}, "with pure p spin": {"all_electron_a_in_HSE06_MHz": -58.8, "VASP's_error_percent": {"HSE06": 5, "r²SCAN": 69, "PBEsol": 19}}, "VASP's_error_in_b_in_HSE06_percent": 2}}, "¹⁷⁷Hf": {"I": "7/2", "γ/2π_MHz/T": 1.728, "Q_barn": 3.37, "natural_abundance_percent": 18.6, "tests_on_radicals": {"with pure d spin": "none", "with s-like spin": {"all_electron_a_in_HSE06_MHz": 511, "VASP's_error_percent": {"HSE06": 10, "r²SCAN": 10, "PBEsol": 12}}, "VASP's_error_in_b_in_HSE06_percent": -7}}}, "about_the_shells": "No symmetry was imposed on the runs. The approximate point group has those of the crystal's operations that keep the nearby atoms within 0.07 Å (0.2 Å in a flexible network, if its bonds match), and the main spins and their couplings within 15%, in HSE06 or on a mesh if one was run. Spins and tensors are averaged over it, since the supercell and its k-point often have less symmetry than the defect. Where they split like nuclei by more than that, the group found is too low. A shell is the nuclei of one element that lie about as far from the defect's middle and whose principal values match within about 5% of the largest, by symmetry or by chance. Its values are their mean, and its place, neighbours and axis are those of one of them. Only the defect's own atoms, those with the most spin and the most strongly coupled are given, and none that lies nearly as close to the defect's image in the next cell. The values are for one frozen structure, whose spin can be gathered on fewer atoms than ESR finds. A real centre that hops or tunnels between like distortions shows their average, and one on another of the host's sites may differ.", "approximate_point_group": "C1", "shells": [{"nucleus": "⁹⁵Mo", "count": 1, "role": "the defect's own and the one with the most spin in HSE06", "place_Å": "0.00 0.00 0.00", "neighbours": "5 O at 2.12 to 2.36 Å and 3 Hf at 2.53 to 2.82 Å", "spin_on_each_atom": {"HSE06": 0.908, "DD-PBE0": 0.892, "r²SCAN": 0.86, "PBEsol": 0.764}, "spin_in_its_sphere_in_HSE06": {"s": 0.005, "p": -0.002, "d": 0.762}, "isotropic_a_MHz": {"HSE06": 70.8, "DD-PBE0": 72.0, "r²SCAN": 76.2}, "core's_part_of_a_in_HSE06_MHz": 16.3, "axial_b_MHz": {"HSE06": 26.2, "DD-PBE0": 26.0, "r²SCAN": 21.9, "PBEsol": 24.5}, "principal_values_in_HSE06_MHz": [123, 54.6, 34.7], "axis_of_b_in_HSE06": "0.83 -0.44 -0.33", "quadrupole_coupling_eQVzz/h_MHz": {"HSE06": 4.56, "DD-PBE0": 4.6, "r²SCAN": 4.17, "PBEsol": 4.81}, "η_in_HSE06": 0.49}, {"nucleus": "¹⁷O", "count": 1, "place_Å": "1.61 1.10 2.33", "from_the_nearest_atom_with_the_most_spin_Å": 3.04, "neighbours": "4 Hf at 2.16 to 2.25 Å", "spin_on_each_atom": {"HSE06": 0.043, "DD-PBE0": 0.044, "r²SCAN": 0.043, "PBEsol": 0.047}, "spin_in_its_sphere_in_HSE06": {"s": 0.003, "p": 0.019}, "isotropic_a_MHz": {"HSE06": -30.1, "DD-PBE0": -30.2, "r²SCAN": -32.1, "PBEsol": -31.0}, "core's_part_of_a_in_HSE06_MHz": 2.94, "axial_b_MHz": {"HSE06": -4.26, "DD-PBE0": -4.31, "r²SCAN": -4.45, "PBEsol": -4.55}, "principal_values_in_HSE06_MHz": [-38.6, -25.8, -25.8], "axis_of_b_in_HSE06": "0.61 0.46 0.64", "quadrupole_coupling_eQVzz/h_MHz": {"HSE06": -0.58, "DD-PBE0": -0.58, "r²SCAN": -0.61, "PBEsol": -0.57}, "η_in_HSE06": 0.06}, {"nucleus": "¹⁷O", "count": 1, "place_Å": "-0.35 -1.21 1.72", "from_the_nearest_atom_with_the_most_spin_Å": 2.14, "neighbours": "3 Hf at 2.12 to 2.14 Å and 1 Mo at 2.14 Å", "spin_on_each_atom": {"HSE06": 0.043, "DD-PBE0": 0.044, "r²SCAN": 0.044, "PBEsol": 0.05}, "spin_in_its_sphere_in_HSE06": {"s": 0.001, "p": 0.015}, "isotropic_a_MHz": {"HSE06": -5.3, "DD-PBE0": -5.2, "r²SCAN": -8.06, "PBEsol": -4.05}, "core's_part_of_a_in_HSE06_MHz": 2.89, "axial_b_MHz": {"HSE06": -6.09, "DD-PBE0": -6.12, "r²SCAN": -6.19, "PBEsol": -6.33}, "principal_values_in_HSE06_MHz": [-17.5, 2.81, -1.22], "axis_of_b_in_HSE06": "0.43 0.41 0.81", "quadrupole_coupling_eQVzz/h_MHz": {"HSE06": -1.87, "DD-PBE0": -1.88, "r²SCAN": -1.84, "PBEsol": -1.99}, "η_in_HSE06": 0.56}, {"nucleus": "¹⁷O", "count": 1, "place_Å": "2.11 1.01 -0.32", "from_the_nearest_atom_with_the_most_spin_Å": 2.36, "neighbours": "4 Hf at 2.12 to 2.33 Å and 1 Mo at 2.36 Å", "spin_on_each_atom": {"HSE06": 0.029, "DD-PBE0": 0.029, "r²SCAN": 0.027, "PBEsol": 0.027}, "spin_in_its_sphere_in_HSE06": {"s": 0.002, "p": 0.008}, "isotropic_a_MHz": {"HSE06": -15.1, "DD-PBE0": -14.4, "r²SCAN": -14.4, "PBEsol": -9.7}, "core's_part_of_a_in_HSE06_MHz": 1.31, "axial_b_MHz": {"HSE06": 1.08, "DD-PBE0": 1.06, "r²SCAN": 1.07, "PBEsol": 0.95}, "principal_values_in_HSE06_MHz": [-17.2, -15.2, -13.0], "quadrupole_coupling_eQVzz/h_MHz": {"HSE06": -1.54, "DD-PBE0": -1.53, "r²SCAN": -1.46, "PBEsol": -1.48}, "η_in_HSE06": 0.83}, {"nucleus": "¹⁷O", "count": 1, "place_Å": "-0.14 0.70 -2.02", "from_the_nearest_atom_with_the_most_spin_Å": 2.14, "neighbours": "3 Hf at 2.12 to 2.17 Å and 1 Mo at 2.14 Å", "spin_on_each_atom": {"HSE06": 0.041, "DD-PBE0": 0.041, "r²SCAN": 0.043, "PBEsol": 0.047}, "spin_in_its_sphere_in_HSE06": {"p": 0.015}, "isotropic_a_MHz": {"HSE06": -0.8, "DD-PBE0": -0.76, "r²SCAN": -4.81, "PBEsol": 0.27}, "core's_part_of_a_in_HSE06_MHz": 2.98, "axial_b_MHz": {"HSE06": -5.05, "DD-PBE0": -5.07, "r²SCAN": -5.11, "PBEsol": -5.42}, "principal_values_in_HSE06_MHz": [-10.9, 5.21, 3.29], "axis_of_b_in_HSE06": "0.52 0.85 0.08", "quadrupole_coupling_eQVzz/h_MHz": {"HSE06": 2.27, "DD-PBE0": 2.24, "r²SCAN": 2.08, "PBEsol": 2.06}, "η_in_HSE06": 0.87}, {"nucleus": "¹⁷⁷Hf", "count": 1, "place_Å": "-2.11 -0.09 1.39", "from_the_nearest_atom_with_the_most_spin_Å": 2.53, "neighbours": "7 O at 2.12 to 2.27 Å and 1 Mo at 2.53 Å", "spin_on_each_atom": {"HSE06": -0.016, "DD-PBE0": -0.014, "r²SCAN": -0.011, "PBEsol": -0.004}, "spin_in_its_sphere_in_HSE06": {"d": -0.019}, "isotropic_a_MHz": {"HSE06": 8.43, "DD-PBE0": 8.18, "r²SCAN": 7.71, "PBEsol": 6.95}, "axial_b_MHz": {"HSE06": -0.65, "DD-PBE0": -0.64, "r²SCAN": -0.62, "PBEsol": -0.61}, "principal_values_in_HSE06_MHz": [9.6, 8.55, 7.12]}, {"nucleus": "¹⁷⁷Hf", "count": 1, "place_Å": "0.49 -0.45 3.53", "from_the_nearest_atom_with_the_most_spin_Å": 3.59, "neighbours": "7 O at 2.03 to 2.26 Å", "spin_on_each_atom": {"HSE06": 0.005, "DD-PBE0": 0.005, "r²SCAN": 0.005, "PBEsol": 0.007}, "spin_in_its_sphere_in_HSE06": {"d": 0.004}, "isotropic_a_MHz": {"HSE06": 6.28, "DD-PBE0": 6.64, "r²SCAN": 7.03, "PBEsol": 10.6}, "axial_b_MHz": {"HSE06": 0.58, "DD-PBE0": 0.6, "r²SCAN": 0.58, "PBEsol": 0.72}, "principal_values_in_HSE06_MHz": [7.44, 5.81, 5.59], "axis_of_b_in_HSE06": "0.50 0.66 0.56"}, {"nucleus": "¹⁷⁷Hf", "count": 1, "place_Å": "2.76 2.13 3.97", "from_the_nearest_atom_with_the_most_spin_Å": 5.28, "neighbours": "7 O at 2.04 to 2.25 Å", "spin_on_each_atom": {"HSE06": 0.006, "DD-PBE0": 0.006, "r²SCAN": 0.007, "PBEsol": 0.009}, "spin_in_its_sphere_in_HSE06": {"d": 0.005}, "isotropic_a_MHz": {"HSE06": 6.0, "DD-PBE0": 6.12, "r²SCAN": 5.67, "PBEsol": 6.83}, "axial_b_MHz": {"HSE06": 0.64, "DD-PBE0": 0.66, "r²SCAN": 0.63, "PBEsol": 0.83}, "principal_values_in_HSE06_MHz": [7.27, 5.46, 5.27], "axis_of_b_in_HSE06": "0.55 0.49 0.67"}], "agreement_between_methods": {"about": "Each is against HSE06. The overlap is 1 − Σ|s − s′|/Σ(|s| + |s′|) over all atoms, and is 1 where their spins are the same. The counts and the mean are over the shells above that have a principal value of 5 MHz or more in HSE06, and the mean is of the changes' sizes, in the principal value whose axis lies nearest to that of HSE06's largest. DD-PBE0 has nearly HSE06's share of exact exchange in this host, so their agreement is little test.", "DD-PBE0": {"overlap_of_the_atoms'_spins": 0.99, "shells_with_the_same_sign_of_a": "8 of 8", "same_strongest_shell": true, "mean_change_in_the_largest_principal_value_percent": 2}, "r²SCAN": {"overlap_of_the_atoms'_spins": 0.96, "shells_with_the_same_sign_of_a": "8 of 8", "same_strongest_shell": true, "mean_change_in_the_largest_principal_value_percent": 11}, "PBEsol": {"overlap_of_the_atoms'_spins": 0.88, "shells_with_the_same_sign_of_a": "7 of 8", "same_strongest_shell": true, "mean_change_in_the_largest_principal_value_percent": 20}}, "host_crystal": {"space_group": "P2_1/c", "primitive_cell_Å": ["5.1136 0.0000 -0.0068", "0.0000 5.1816 0.0000", "-0.8647 0.0000 5.2237"], "supercell_matrix": [[-1, 2, -1], [1, 2, 1], [2, -1, -1]], "nearest_image_Å": 12.4}, "run_times": ["a rough start in PBEsol or PBEsol+U, an HSE06 relaxation, and the couplings in HSE06 and then in the three other methods, in VASP (145 atoms): 11,442 s on 16 vCPUs (AMD EPYC)."]}